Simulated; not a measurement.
{"formula": "Mn7SiO12", "space_group": "I4_1/acd", "property": "the elastic constants, and the bulk, shear and Young's moduli, in a hybrid", "method": {"name": "small strains in a hybrid, starting from the crystal as relaxed in r²SCAN0", "program": "dft", "run_in": "r²SCAN0", "as_run": ["The DFT code strained the relaxed crystal in r²SCAN0. Its stresses aren't corrected for its coarse k-mesh, since we make no such correction for a magnetic insulator."], "in_general": "The crystal is strained slightly along each independent direction, in the hybrid that relaxed it and its own magnetic order. Each cell's atoms are relaxed on a coarse k-mesh, and r²SCAN's change of stress on a fine one corrects for that, except in a magnetic or correlated insulator, or where a strain nearly closes r²SCAN's gap. The moduli are Hill's means at 0 K. The DFT code relaxes the crystal and each strained cell's atoms, and gives the stresses. Our own scripts combine them and fit the constants."}, "notes": ["The DFT code strained the relaxed crystal in r²SCAN0. Its stresses aren't corrected for its coarse k-mesh, since we make no such correction for a magnetic insulator."], "values": {"bulk_modulus_in_GPa": 204, "shear_modulus_in_GPa": 82, "Young's_modulus_in_GPa": 217}, "structure": {"origin_choice": 2, "cell": {"a": 9.387, "c": 18.594}, "sites": [["Mn", "8b", 0, 0.25, 0.125], ["Mn", "16c", 0, 0, 0], ["Mn", "16e", 0.0345, 0, 0.25], ["Mn", "16f", 0.2325, 0.4825, 0.125], ["Si", "8a", 0, 0.25, 0.375], ["O", "32g", 0.0773, 0.134, 0.9252], ["O", "32g", 0.1051, 0.0991, 0.6955], ["O", "32g", 0.1451, 0.0729, 0.0565]], "relaxed_in": "r²SCAN0", "starting_structure": "a measured one from the Crystallography Open Database"}, "notes_on_the_results": {"notes": ["Elastic constants in GPa (atoms relaxed under strains of about 1%, x along a and y in the plane of a and b): C₁₁ = 307, C₁₂ = 144, C₁₃ = 147, C₃₃ = 350, C₄₄ = 87.1, C₆₆ = 64.6.", "A polycrystal, by Hill's mean: bulk modulus 204 GPa, shear modulus 82.1 GPa, Young's modulus 217 GPa, Poisson's ratio 0.32."]}, "run_times": {"this_calculation": ["r²SCAN0 relaxation in a fixed cell for the elastic constants, 5 runs (80 atoms, 4 k-points, spin-polarised): from 2.6 min (6 steps) to 4.7 min (7 steps) on 32 vCPUs, summing to 18 min."]}}